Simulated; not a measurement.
{"formula": "La2Ag3InGa4", "space_group": "P-4m2", "property": "orbital make-up of the electronic states", "method": {"name": "r²SCAN, with Löwdin's projections of the states", "program": "our DFT code", "known_error": "In our tests on 61 crystals, our DFT code and VASP agreed within 0.05 eV on a centre and 1 point on a share nine times in ten, but another choice of orbitals often changes a share by 10 to 60% of itself, and typically moves a centre by 0.1 eV, or by 0.3 for an early metal's d and 0.7 for a metal's p."}, "notes": ["Our DFT code projects the states on free atoms' orbitals, made orthogonal by Löwdin's method, and our own script averages over energy, so counts and shares are approximate.", "A shell's centre is the mean energy of the middle 80% of its filled states, over all its element's atoms, and its marks are the means around their 10% and 90% points. Its count includes its share of the bonds, so a formally empty shell has one too.", "Energies are from the Fermi level, and states are counted down to −12 eV, or −17 for La 5d, In 5s, In 5p, Ga 4s and Ga 4p. A shell may have gaps between its marks, so its centre is a mean and needn't be a level. Weight in a distant band can pull a mark far out, and the centre too.", "Densities of states are of both spins, and are converged to about 5%, except beside narrow peaks and in dips. Those at the Fermi level are averaged over about 0.1 eV, so beside a steep edge they take in its tail.", "The rest of the states lies in shells that aren't named, such as most elements' outer s, or in no orbital, as between the atoms. Most metals' empty p shells aren't projected on, so their neighbours' counts and shares take in part of that weight.", "The d shell of La is wide enough to take in part of the neighbours' states, so its weight in the filled states and at the Fermi level can be too high.", "The f shell of La is empty in the free atom, so its count is mixed in from other states, and its weight in the filled states and at the Fermi level depends much on the projection.", "These states are calculated without spin–orbit coupling, which would split In 5p."], "structure": {"cell": {"a": 4.429, "c": 11.021}, "sites": [["La", "2g", 0, 0.5, 0.2584], ["Ag", "1a", 0, 0, 0], ["Ag", "2g", 0, 0.5, 0.6258], ["In", "1b", 0.5, 0.5, 0], ["Ga", "1c", 0.5, 0.5, 0.5], ["Ga", "1d", 0, 0, 0.5], ["Ga", "2g", 0, 0.5, 0.8543]], "relaxed_in": "r²SCAN", "starting_structure": "a calculated one from the Alexandria database"}, "values": {"filled_shells": {"La 5d": {"electrons_per_atom": 2.1, "centre_eV": -2.09, "lower_mark_eV": -6.6, "upper_mark_eV": -0.3}, "La 4f": {"electrons_per_atom": 0.1, "centre_eV": -1.52, "lower_mark_eV": -5.2, "upper_mark_eV": -0.2}, "Ag 4d": {"electrons_per_atom": 9.7, "centre_eV": -5.35, "lower_mark_eV": -6.2, "upper_mark_eV": -4.3}, "In 5s": {"electrons_per_atom": 1.0, "centre_eV": -6.24, "lower_mark_eV": -8.9, "upper_mark_eV": -2.5}, "In 5p": {"electrons_per_atom": 2.1, "centre_eV": -3.38, "lower_mark_eV": -7.5, "upper_mark_eV": -0.8}, "Ga 4s": {"electrons_per_atom": 1.2, "centre_eV": -6.38, "lower_mark_eV": -8.7, "upper_mark_eV": -2.1}, "Ga 4p": {"electrons_per_atom": 2.3, "centre_eV": -2.55, "lower_mark_eV": -6.5, "upper_mark_eV": -0.5}}, "states_at_the_fermi_level_per_eV_per_atom": 0.38, "mean_states_per_eV_per_atom_in_ranges_from_the_fermi_level": {"−1.5 to 0 eV": 0.53, "−0.3 to 0 eV": 0.43, "0 to 0.3 eV": 0.38, "0 to 1.5 eV": 0.35}, "shares_at_the_fermi_level_percent": {"La 5d": 38, "Ga 4p": 36, "Ag 4d": 6, "La 4f": 5, "In 5p": 4, "Ga 4s": 4, "In 5s": 1, "the rest": 6}, "states_at_the_fermi_level_per_eV_per_atom_of_its_element": {"La 5d": 0.72, "La 4f": 0.089, "Ag 4d": 0.071, "In 5s": 0.025, "In 5p": 0.17, "Ga 4s": 0.035, "Ga 4p": 0.34}}, "ground_state": {"method": "r²SCAN", "program": "our DFT code", "energy_above_hull_meV_per_atom": 42, "magnetic_order": "none"}, "notes_on_the_results": {"notes": ["Within 1.5 eV of the Fermi level the density of states, per eV and atom and averaged over about 0.1 eV, is highest (0.71) at −0.90 eV. It stays above half of that from −2.33 to +0.58 eV, which reaches beyond those 1.5 eV. Within 1.5 eV of the Fermi level it is lowest (0.20) at +1.15 eV."]}, "run_times": {"this_property": ["Our DFT code, r²SCAN single point with density of states (10 atoms, 256 k-points, 1,350-point k-mesh for the density of states): 36 s on 16 vCPUs (AMD EPYC)."]}}